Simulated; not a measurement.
{"formula": "Y6IrI10", "space_group": "P-1", "property": "relaxed structure and formation energy", "method": {"name": "r²SCAN+rVV10", "program": "our DFT code", "known_error": "On compounds with a large volume per atom in our tests, it missed measured formation enthalpies by 0.06 eV per atom and volumes by 1.7% on average. Its competing phases and elements may have used one too. Put on one zero, their energies agreed within 0.13 meV per atom in nine of ten, but about one magnetic run in fifty ended in another state."}, "notes": ["A learned potential took the relaxation's first steps, and DFT finished it. No distortion of lower symmetry was looked for, except any that an order of spins or orbitals brings, so the crystal may be unstable against one.", "The values with spin–orbit coupling rest on a further run, with no atom moved and the spins started along c. All the others leave it out. In our tests on six compounds, our DFT code and VASP differed by 0.01 eV per atom on average in the coupling's effect on the formation energy.", "The hull is built from a list of measured and predicted phases of these elements, in the same method. Most of those were relaxed by a learned potential and then loosely by DFT, which in a few left the potential's cell as it was.", "In our tests the cohesive energies of 22 transition metals missed by 0.4 eV per atom on average, and a compound carries its elements' errors in proportion.", "A label such as Y1 counts that element's sites, in the structure's order.", "The formation energy is relative to hcp Y (ferromagnetic in r²SCAN+rVV10, unlike the real metal; the moments lower that metal by about 40 meV per Y atom), fcc Ir and solid I₂.", "Our list of phases has no other structure of this formula, so none was compared.", "r²SCAN+rVV10 can choose the wrong magnetic order, or give one to a crystal that really has none."], "caution": "Some of these results are doubtful; see the notes after them.", "values": {"formation_energy_eV_per_atom": -1.483, "energy_above_hull_meV_per_atom": 0, "cohesive_energy_eV_per_atom": 4.32, "band_gap_eV": 0.2, "gap_is_direct": false, "least_direct_gap_eV": 0.22, "density_g_per_cm3": 5.29, "volume_Å3_per_atom": 36.81, "magnetic_order": "ferromagnetic", "kind_of_order_is_decided_in_this_method": false, "net_moment_μB_per_formula_unit": 1.0, "formation_energy_with_spin_orbit_eV_per_atom": -1.469, "band_gap_with_spin_orbit_eV": 0.16, "dimensions_of_bonding": 3, "is_polar": false, "nearest_neighbours_Å": {"Y–Ir": 2.64, "Y–I": 3.01}, "neighbours": {"Y1, Y2 and Y3": "1 Ir at 2.64 to 2.74 Å and 5 I at 3.01 to 3.28 Å", "Ir": "6 Y (2 at 2.64, 2 at 2.73 and 2 at 2.74 Å) [octahedron]", "I1, I2 and I3": "3 Y at 3.10 to 3.28 Å", "I4": "2 Y at 3.01 and 3.04 Å (76° apart)", "I5": "4 Y (1 at 3.18, 2 at 3.19 and 1 at 3.20 Å)"}, "shortest_distances_of_other_pairs_Å": {"Y–Y": 3.73}, "lowest_mixture_of_other_formulas": [{"formula": "Y7IrI12", "space_group": "R-3", "share_of_atoms": 0.952, "formation_energy_eV_per_atom": -1.489, "structure_is_by_analogy": true}, {"formula": "Y3IrI3", "space_group": "P2_1/m", "share_of_atoms": 0.039, "formation_energy_eV_per_atom": -1.314, "structure_is_from": "the Materials Project"}, {"formula": "YIr2", "space_group": "Fd-3m", "share_of_atoms": 0.008, "formation_energy_eV_per_atom": -0.852, "structure_is_from": "the Materials Project"}], "energy_above_that_mixture_meV_per_atom": -7}, "structure": {"cell": {"a": 7.621, "b": 9.524, "c": 9.621, "alpha": 107.77, "beta": 97.2, "gamma": 105.14}, "sites": [["Y", "2i", 0.0294, 0.7171, 0.9163], ["Y", "2i", 0.115, 0.0403, 0.7532], ["Y", "2i", 0.3583, 0.1288, 0.1693], ["Ir", "1a", 0, 0, 0], ["I", "2i", 0.0876, 0.3736, 0.8162], ["I", "2i", 0.209, 0.7316, 0.6428], ["I", "2i", 0.2705, 0.0919, 0.468], ["I", "2i", 0.3615, 0.4615, 0.2771], ["I", "2i", 0.451, 0.8102, 0.0932]], "relaxed_in": "r²SCAN+rVV10", "before_relaxation": {"source": "a calculated one from the Materials Project", "space_group": "P-1", "cell": {"a": 7.708, "b": 9.631, "c": 9.733, "alpha": 107.36, "beta": 96.97, "gamma": 104.69}, "sites": [["Y", "2i", 0.0322, 0.7212, 0.9182], ["Y", "2i", 0.1159, 0.0423, 0.7559], ["Y", "2i", 0.3525, 0.126, 0.1673], ["Ir", "1a", 0, 0, 0], ["I", "2i", 0.0888, 0.3736, 0.8201], ["I", "2i", 0.2171, 0.7388, 0.6504], ["I", "2i", 0.2627, 0.0889, 0.4644], ["I", "2i", 0.3508, 0.4535, 0.2738], ["I", "2i", 0.4519, 0.8125, 0.0922]]}}, "notes_on_the_results": {"notes": ["Through its 5 I, Y1 shares edges with 2 Y, and corners with 6 Y (Y–I–Y 75 to 172°). Through its 5 I, Y2 shares edges with 2 Y, and corners with 7 Y (Y–I–Y 75 to 172°). Through its 5 I, Y3 shares edges with 3 Y, and corners with 5 Y (Y–I–Y 75 to 171°). That count leaves out Ir.", "The magnetic order is undecided, since a rougher run with opposed spins, which are slight within the atomic spheres, ended near or below parallel spins and wasn't followed up.", "The band gap is indirect, from a point near k = (0.33, −0.17, 0) to a point near k = (0.15, 0.18, 0.02). At their nearest, the two edges' k-points lie 0.26 Å⁻¹ apart. Both edges of the gap belong to the minority spin. The least direct gap within one spin lies at a point near k = (−0.2, 0.03, 0.01). Here k is in the reciprocal axes of the conventional cell.", "Spin–orbit coupling changes the gap by at most a third, and on average narrows the direct gaps by under a third of the least one, so the bands are taken not to be inverted by it.", "In r²SCAN+rVV10, a gap as narrow as this crystal's is often half the real one, or less."]}, "run_times": {"relaxation_and_ground_state": ["The learned potential PET-MAD, first guess at the structure, which DFT may not use (17 atoms): 9 s on 4 vCPUs (Intel Xeon).", "Our DFT code, r²SCAN+rVV10 single point, 14 runs: from 12 s (17 atoms, 36 k-points, light settings) to 86 s (17 atoms, 96 k-points, spin-polarised) on 16 vCPUs (AMD EPYC), summing to 7.9 min.", "Our DFT code, r²SCAN+rVV10 relaxation, 6 runs (17 atoms): from 30 s (36 k-points, 6 steps) to 1.8 min (36 k-points, spin-polarised, 8 steps) on 16 vCPUs (AMD EPYC), summing to 7.2 min.", "Our DFT code, r²SCAN+rVV10 single point with band energies, 4 runs (17 atoms, spin-polarised): from 38 s (36 k-points, bands at 19 k-points) to 88 s (80 k-points, bands at 54 k-points) on 16 vCPUs (AMD EPYC), summing to 4.5 min.", "Our DFT code, r²SCAN+rVV10+SOC single point with band energies, 2 runs (17 atoms, 36 k-points): 9.8 min (bands at 19 k-points) and 74 min (with a search for the band edges over many further k-points) on 16 vCPUs (AMD EPYC).", "Together these used 27 vCPU-hours."]}}